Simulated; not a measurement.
{"formula": "W2Fe3Pt4", "space_group": "C2/m", "property": "plasma frequency and Fermi velocity", "method": {"name": "r²SCAN", "program": "The DFT code and BoltzTraP2 26.3.1", "known_error": "In our tests on 28 metals, its plasma frequencies missed the measured ones by 13% in the median and were mostly too high, most of all in the magnets Fe and FeSn, at 1.7 and 2.6 times the measured."}, "notes": ["BoltzTraP2 interpolated the bands from 1214 irreducible k-points. The sums over the Fermi surface are at 300 K, without spin–orbit coupling. The plasma frequency is Drude's, unscreened. All electrons are taken to have one mean free path λ, which isn't calculated. Correlations that make electrons heavier are left out.", "These are the figures of the magnetic order that is given, and can change much with that order.", "The remaining notes are on the crystal's structure and ground state.", "r²SCAN puts the magnetic metals Cr, Fe and Co too low in energy beside many of their compounds, so one that has been made can seem unstable, most of all where that element is among its competing phases.", "r²SCAN can give a metal moments that are too large, or that the real one lacks, and can choose the wrong order."], "values": {"plasma_frequency_eV": 3.17, "rms_fermi_velocity_1e5_m_per_s": 3.87, "resistivity_times_mean_free_path_1e-16_ohm_m2": 20.5, "lowest_plasma_frequency_eV": 2.91, "highest_plasma_frequency_eV": 3.59, "resistivity_times_mean_free_path_along_best_axis_1e-16_ohm_m2": 16.7, "resistivity_times_mean_free_path_along_worst_axis_1e-16_ohm_m2": 24.8, "spin_polarisation_of_current_percent": -18}, "structure": {"cell": {"a": 8.717, "b": 3.874, "c": 8.08, "beta": 110.09}, "sites": [["W", "4i", 0.323, 0, 0.7643], ["Fe", "2a", 0, 0, 0], ["Fe", "4i", 0.3369, 0, 0.4466], ["Pt", "4i", 0.0093, 0, 0.3325], ["Pt", "4i", 0.3347, 0, 0.1107]], "relaxed_in": "r²SCAN", "starting_structure": "a calculated one from the Alexandria database"}, "ground_state": {"method": "r²SCAN", "program": "dft", "energy_above_hull_meV_per_atom": 93, "magnetic_order": "ferrimagnetic"}, "notes_on_the_results": {"notes": ["The plasma frequency is 3.59 eV along b, 2.98 at 7° from the normal to the ab plane and 2.91 at 7° from a, with a root mean square of 3.17.", "The resistivity times λ is 16.7 × 10⁻¹⁶ Ω m² along b, 21.7 at 12° from [101] and 24.8 at 8° from [10−1], with a harmonic mean of 20.5.", "The mean plasma frequency is 2.04 eV for the majority spin and 2.43 eV for the minority spin, which add in squares. In these sums the two spins have 0.09 and 0.28 states per eV and atom, with root-mean-square velocities of 5.14 and 3.39 × 10⁵ m/s. With one relaxation time, the current's spin polarisation is 18%, in favour of the minority spin."]}, "run_times": {"this_property": ["r²SCAN single point with band energies, 7 runs (9 atoms, 675 k-points, spin-polarised): from 27 s (bands at 164 k-points) to 44 s (bands at 320 k-points) on 16 vCPUs (AMD EPYC), summing to 3.8 min.", "BoltzTraP2, band interpolation and Boltzmann transport, 3 runs (9 atoms): from 6 s (13 bands, 164 irreducible k-points) to 9 s (13 bands, 1,214 irreducible k-points) on 4 vCPUs (AMD EPYC), summing to 21 s.", "Together these used 62 vCPU-minutes."]}}